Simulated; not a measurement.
{"series": "SiH2F2* → SiHF2* + H*, on the clean faces of conductors", "what_changes": "the face", "about": "These values are gathered from the members' own records, and the series may have further members that aren't given here. A pair of members is compared in the methods that have both. The methods disagree on it if two put it in opposite orders, each by more than any stated margin, and it's otherwise too close to tell if one is within that margin. Signs are counted likewise. A percentage is null where the mean size is within the margin. Agreement between methods doesn't show that they're right.", "quantities": [{"quantity": "the reaction's energy, in eV", "methods_and_checks": ["Plane-wave PAW DFT. rev-vdW-DF2 made the structures and vibrations, from starts that learned potentials proposed, and r²SCAN+rVV10, optB88-vdW and RPBE are single points on those structures. optB88-vdW is close kin to rev-vdW-DF2, so their agreement shows little, and RPBE has no dispersion, so it binds large fragments too weakly. A star marks what is adsorbed. Each fragment is alone in its cell on a clean face, where a film that grows is crowded and rough. Energies are electronic, with no zero-point energy unless they say so. Against 9 binding energies of H, O and small molecules on Ru, Rh and Ir, derived from measurements, the mean absolute error was 0.33 eV (29% of the mean size) in rev-vdW-DF2, 0.49 (43%) in r²SCAN+rVV10, 0.33 (29%) in optB88-vdW and 0.29 (25%) in RPBE. In rev-vdW-DF2, all of them were too strong. RPBE's error is mostly that of NH₃ and two alkanes, which it binds too weakly or not at all. In rev-vdW-DF2, 7 differences between them of over 0.2 eV (0.61 on average) were 25% off, and 100% had the right sign. So rev-vdW-DF2 missed our pass mark (0.2 eV and 25%, with differences under 50% off and 85% right in sign). Trends between faces are barely tested. No measured case had a halogen, a precursor or a large ligand, or was on Mo or a compound."], "members": [{"member": "C49-TiSi₂(021)", "note": "SiH2F2* is taken as it lands from the gas, with no full bond from its Si to the slab. A form with one may be much lower, and may be the one in which it lands on another face.", "rev-vdW-DF2": -0.9, "r²SCAN+rVV10": -1.06, "optB88-vdW": -0.85, "RPBE": -0.79}, {"member": "C54-TiSi₂(111)", "rev-vdW-DF2": -0.29, "r²SCAN+rVV10": -0.29, "optB88-vdW": -0.33, "RPBE": -0.26}, {"member": "C54-TiSi₂(131)", "rev-vdW-DF2": -0.48, "r²SCAN+rVV10": -0.54, "optB88-vdW": -0.46, "RPBE": -0.44}, {"member": "CoSi(100)", "rev-vdW-DF2": -0.2, "r²SCAN+rVV10": -0.34, "optB88-vdW": -0.07, "RPBE": -0.04}, {"member": "CoSi₂(111)", "note": "SiH2F2* is taken as it lands from the gas, with no full bond from its Si to the slab. A form with one may be much lower, and may be the one in which it lands on another face.", "rev-vdW-DF2": -0.98, "r²SCAN+rVV10": -1.26, "optB88-vdW": -0.83, "RPBE": -0.74}, {"member": "CsCl-type RuSi(110)", "rev-vdW-DF2": 0.03, "r²SCAN+rVV10": 0.09, "optB88-vdW": 0.01, "RPBE": 0.05}, {"member": "HfSi(210)", "rev-vdW-DF2": 0.29, "r²SCAN+rVV10": 0.38, "optB88-vdW": 0.25, "RPBE": 0.38}, {"member": "Ir(211)", "note": "SiH2F2* is taken as it lands from the gas, with no full bond from its Si to the slab. A form with one may be much lower, and may be the one in which it lands on another face.", "rev-vdW-DF2": -1.86, "r²SCAN+rVV10": -2.12, "optB88-vdW": -1.75, "RPBE": -1.72}, {"member": "IrSi(011)", "note": "SiH2F2* is taken as it lands from the gas, with no full bond from its Si to the slab. A form with one may be much lower, and may be the one in which it lands on another face.", "rev-vdW-DF2": -1.6, "r²SCAN+rVV10": -2.01, "optB88-vdW": -1.35, "RPBE": -1.33}, {"member": "MnP-type RhSi(011)", "rev-vdW-DF2": -0.92, "r²SCAN+rVV10": -1.04, "optB88-vdW": -0.91, "RPBE": -0.89}, {"member": "Mo(110)", "rev-vdW-DF2": -0.23, "r²SCAN+rVV10": -0.21, "optB88-vdW": -0.25, "RPBE": -0.24}, {"member": "Mo(111)", "rev-vdW-DF2": -1.18, "r²SCAN+rVV10": -1.41, "optB88-vdW": -1.07, "RPBE": -1.03}, {"member": "Mo(321)", "rev-vdW-DF2": -0.84, "r²SCAN+rVV10": -0.95, "optB88-vdW": -0.8, "RPBE": -0.78}, {"member": "Mo₃Si(110)", "rev-vdW-DF2": 0.36, "r²SCAN+rVV10": 0.45, "optB88-vdW": 0.38, "RPBE": 0.39}, {"member": "Mo₅Si₃(110)", "rev-vdW-DF2": -0.68, "r²SCAN+rVV10": -0.66, "optB88-vdW": -0.72, "RPBE": -0.68}, {"member": "NbSi₂(10-12)", "rev-vdW-DF2": -0.3, "r²SCAN+rVV10": -0.31, "optB88-vdW": -0.31, "RPBE": -0.28}, {"member": "NiSi(010)", "rev-vdW-DF2": -0.48, "r²SCAN+rVV10": -0.58, "optB88-vdW": -0.51, "RPBE": -0.46}, {"member": "NiSi(111)", "note": "SiH2F2* is taken as it lands from the gas, with no full bond from its Si to the slab. A form with one may be much lower, and may be the one in which it lands on another face.", "rev-vdW-DF2": -1.14, "r²SCAN+rVV10": -1.35, "optB88-vdW": -1.12, "RPBE": -1.1}, {"member": "NiSi₂(111)", "note": "SiH2F2* is taken as it lands from the gas, with no full bond from its Si to the slab. A form with one may be much lower, and may be the one in which it lands on another face.", "rev-vdW-DF2": -0.63, "r²SCAN+rVV10": -0.85, "optB88-vdW": -0.62, "RPBE": -0.51}, {"member": "PtSi(011)", "note": "SiH2F2* is taken as it lands from the gas, with no full bond from its Si to the slab. A form with one may be much lower, and may be the one in which it lands on another face.", "rev-vdW-DF2": -1.23, "r²SCAN+rVV10": -1.52, "optB88-vdW": -1.17, "RPBE": -1.21}, {"member": "TaSi₂(10-12)", "rev-vdW-DF2": -0.22, "r²SCAN+rVV10": -0.23, "optB88-vdW": -0.22, "RPBE": -0.18}, {"member": "Ti₅Si₃(0001)", "note": "SiH2F2* has no spin in r²SCAN+rVV10, which would make the slab a stronger magnet. Its energy includes rev-vdW-DF2's change with spin less the clean slab's, of -0.02 eV. SiH2F2* had the program's warning on its electronic state: unconfirmed state. SiHF2* has no spin in r²SCAN+rVV10, which would make the slab a stronger magnet. Its energy includes rev-vdW-DF2's change with spin less the clean slab's, of -0.02 eV. SiHF2* had the program's warning on its electronic state: unconfirmed state. H* has no spin in r²SCAN+rVV10, which would make the slab a stronger magnet. Its energy includes rev-vdW-DF2's change with spin less the clean slab's, of -0.03 eV. H* had the program's warning on its electronic state: changed order, unconfirmed state.", "rev-vdW-DF2": -0.86, "r²SCAN+rVV10": -0.87, "optB88-vdW": -0.85, "RPBE": -0.81}, {"member": "W(110)", "rev-vdW-DF2": -0.17, "r²SCAN+rVV10": -0.21, "optB88-vdW": -0.14, "RPBE": -0.1}, {"member": "ZrSi₂(021)", "note": "SiH2F2* is taken as it lands from the gas, with no full bond from its Si to the slab. A form with one may be much lower, and may be the one in which it lands on another face.", "rev-vdW-DF2": -1.12, "r²SCAN+rVV10": -1.29, "optB88-vdW": -1.05, "RPBE": -0.99}, {"member": "hexagonal MoSi₂(10-11)", "note": "SiH2F2* is taken as it lands from the gas, with no full bond from its Si to the slab. A form with one may be much lower, and may be the one in which it lands on another face. SiHF2* moves an atom of the slab by 0.97 Å, so it doesn't simply lie on the face as that was cut. SiHF2* has a pose 0.25 eV lower in rev-vdW-DF2 that counts as broken, though its Si–H distance is only 2.18 Å, so its energy depends on where a bond is taken to end.", "rev-vdW-DF2": -0.77, "r²SCAN+rVV10": -1.0, "optB88-vdW": -0.6, "RPBE": -0.27}, {"member": "tetragonal MoSi₂(110)", "rev-vdW-DF2": 0.02, "r²SCAN+rVV10": 0.13, "optB88-vdW": -0.01, "RPBE": 0.0}, {"member": "tetragonal MoSi₂(112)", "note": "SiH2F2* is taken as it lands from the gas, with no full bond from its Si to the slab. A form with one may be much lower, and may be the one in which it lands on another face.", "rev-vdW-DF2": -1.02, "r²SCAN+rVV10": -1.17, "optB88-vdW": -1.01, "RPBE": -1.03}, {"member": "tetragonal WSi₂(112)", "note": "SiH2F2* is taken as it lands from the gas, with no full bond from its Si to the slab. A form with one may be much lower, and may be the one in which it lands on another face.", "rev-vdW-DF2": -1.11, "r²SCAN+rVV10": -1.28, "optB88-vdW": -1.09, "RPBE": -1.11}, {"member": "δ-Ni₂Si(100)", "rev-vdW-DF2": 0.05, "r²SCAN+rVV10": 0.1, "optB88-vdW": 0.07, "RPBE": -0.01}], "agreement": {"margin": 0.05, "all methods but RPBE": {"on_each_member's_sign": {"agree": 26, "disagree": 0, "too_close_to_tell": 3}, "on_each_pair's_order": {"agree": 366, "disagree": 8, "too_close_to_tell": 32}}, "all methods": {"on_each_member's_sign": {"agree": 25, "disagree": 0, "too_close_to_tell": 4}, "on_each_pair's_order": {"agree": 354, "disagree": 15, "too_close_to_tell": 37}}, "r²SCAN+rVV10 against rev-vdW-DF2": {"on_each_member's_sign": {"agree": 26, "disagree": 0, "too_close_to_tell": 3}, "on_each_pair's_order": {"agree": 377, "disagree": 1, "too_close_to_tell": 28}, "mean_difference": -0.101, "mean_absolute_difference_as_percent_of_the_mean_size": 19.1, "mean_absolute_difference_in_changes_between_members_as_percent_of_their_mean_size": 24.3}, "optB88-vdW against rev-vdW-DF2": {"on_each_member's_sign": {"agree": 26, "disagree": 0, "too_close_to_tell": 3}, "on_each_pair's_order": {"agree": 375, "disagree": 2, "too_close_to_tell": 29}, "mean_difference": 0.0372, "mean_absolute_difference_as_percent_of_the_mean_size": 7.7, "mean_absolute_difference_in_changes_between_members_as_percent_of_their_mean_size": 11.7}, "RPBE against rev-vdW-DF2": {"on_each_member's_sign": {"agree": 25, "disagree": 0, "too_close_to_tell": 4}, "on_each_pair's_order": {"agree": 364, "disagree": 7, "too_close_to_tell": 35}, "mean_difference": 0.0786, "mean_absolute_difference_as_percent_of_the_mean_size": 12.4, "mean_absolute_difference_in_changes_between_members_as_percent_of_their_mean_size": 17.0}}}, {"quantity": "the barrier, as the rise from the reactants to the highest of them, the top and the products, in eV", "methods_and_checks": ["Plane-wave PAW DFT. rev-vdW-DF2 made the structures and vibrations, from starts that learned potentials proposed, and r²SCAN+rVV10, optB88-vdW and RPBE are single points on those structures. optB88-vdW is close kin to rev-vdW-DF2, so their agreement shows little, and RPBE has no dispersion, so it binds large fragments too weakly. A star marks what is adsorbed. Each fragment is alone in its cell on a clean face, where a film that grows is crowded and rough. Energies are electronic, with no zero-point energy unless they say so. Against 15 barriers of small molecules on Ru, Rh, Ir and NiAl, derived from measurements (three are those of functionals that match molecular beams, one of them RPBE), the mean absolute error was 0.41 eV (46% of the mean size) in rev-vdW-DF2, 0.50 (55%) in r²SCAN+rVV10, 0.35 (39%) in optB88-vdW and 0.16 (18%) in RPBE. On average rev-vdW-DF2 put the 7 from the gas 0.56 eV (77%) too low, the 5 splittings on the surface 0.29 eV (31%) too low and the 3 recombinations 0.28 eV (22%) too high. In rev-vdW-DF2, 29 differences between them of over 0.2 eV (0.87 on average) were 58% off, and 86% had the right sign. So rev-vdW-DF2 missed our pass mark (0.2 eV and 25%, with differences under 50% off and 85% right in sign). RPBE met it. Trends between faces are barely tested. No measured case had a halogen, a precursor or a large ligand, or was on Mo or a silicide."], "members": [{"member": "C49-TiSi₂(021)", "note": "SiH2F2* is taken as it lands from the gas, with no full bond from its Si to the slab. A form with one may be much lower, and may be the one in which it lands on another face.", "rev-vdW-DF2": 0.08, "r²SCAN+rVV10": 0.08, "optB88-vdW": 0.12, "RPBE": 0.16}, {"member": "C54-TiSi₂(111)", "note": "On the lowest proposed path DFT couldn't converge this step's saddle, so the barrier is only an estimate, which may be too high or too low. ", "rev-vdW-DF2": 0.06, "r²SCAN+rVV10": 0.04, "optB88-vdW": 0.03, "RPBE": 0.05}, {"member": "C54-TiSi₂(131)", "rev-vdW-DF2": 0.02, "r²SCAN+rVV10": 0.04, "optB88-vdW": 0.01, "RPBE": 0.05}, {"member": "CoSi(100)", "note": "On PET-MAD the molecule broke as it landed in 23 of 112 tries, so it probably also has a faster way to split than this one.", "rev-vdW-DF2": 0.25, "r²SCAN+rVV10": 0.25, "optB88-vdW": 0.35, "RPBE": 0.38}, {"member": "CoSi₂(111)", "note": "The saddle's mode hardly changes the reacting Si–H distance, so it's mainly another motion, such as a turn, a slide or an approach to the slab. SiH2F2* is taken as it lands from the gas, with no full bond from its Si to the slab. A form with one may be much lower, and may be the one in which it lands on another face.", "rev-vdW-DF2": 0.38, "r²SCAN+rVV10": 0.27, "optB88-vdW": 0.44, "RPBE": 0.49}, {"member": "CsCl-type RuSi(110)", "note": "On PET-MAD the molecule broke as it landed in 51 of 112 tries, so it probably also has a faster way to split than this one.", "rev-vdW-DF2": 0.36, "r²SCAN+rVV10": 0.47, "optB88-vdW": 0.36, "RPBE": 0.41}, {"member": "HfSi(210)", "rev-vdW-DF2": 0.29, "r²SCAN+rVV10": 0.38, "optB88-vdW": 0.3, "RPBE": 0.38}, {"member": "Ir(211)", "note": "The saddle's mode hardly changes the reacting Si–H distance, so it's mainly another motion, such as a turn, a slide or an approach to the slab. SiH2F2* is taken as it lands from the gas, with no full bond from its Si to the slab. A form with one may be much lower, and may be the one in which it lands on another face. On PET-MAD the molecule broke as it landed in 79 of 112 tries, so it probably also has a faster way to split than this one.", "rev-vdW-DF2": 0.07, "r²SCAN+rVV10": 0.06, "optB88-vdW": 0.07, "RPBE": 0.0}, {"member": "IrSi(011)", "note": "On the lowest proposed path DFT couldn't converge this step's saddle, so the barrier is only an estimate, which may be too high or too low. Further bonds part past its top. SiH2F2* is taken as it lands from the gas, with no full bond from its Si to the slab. A form with one may be much lower, and may be the one in which it lands on another face. ", "rev-vdW-DF2": 0.07, "r²SCAN+rVV10": 0.02, "optB88-vdW": 0.12, "RPBE": 0.28}, {"member": "MnP-type RhSi(011)", "rev-vdW-DF2": 0.01, "r²SCAN+rVV10": 0.03, "optB88-vdW": 0.02, "RPBE": 0.03}, {"member": "Mo(110)", "note": "On PET-MAD the molecule broke as it landed in 32 of 48 tries, so it probably also has a faster way to split than this one.", "rev-vdW-DF2": 0.02, "r²SCAN+rVV10": 0.02, "optB88-vdW": 0.03, "RPBE": 0.04}, {"member": "Mo(111)", "note": "On PET-MAD the molecule broke as it landed in 65 of 112 tries, so it probably also has a faster way to split than this one.", "rev-vdW-DF2": 0.07, "r²SCAN+rVV10": 0.08, "optB88-vdW": 0.07, "RPBE": 0.08}, {"member": "Mo(321)", "note": "On PET-MAD the molecule broke as it landed in 82 of 112 tries, so it probably also has a faster way to split than this one.", "rev-vdW-DF2": 0.01, "r²SCAN+rVV10": 0.01, "optB88-vdW": 0.01, "RPBE": 0.03}, {"member": "Mo₃Si(110)", "note": "In DFT a rough band between a minimum of the reactants and one of the products showed no saddle above both, so the top is the highest minimum on it.", "rev-vdW-DF2": 0.36, "r²SCAN+rVV10": 0.45, "optB88-vdW": 0.38, "RPBE": 0.39}, {"member": "Mo₅Si₃(110)", "note": "On PET-MAD the molecule broke as it landed in 16 of 112 tries, so it probably also has a faster way to split than this one.", "rev-vdW-DF2": 0.03, "r²SCAN+rVV10": 0.05, "optB88-vdW": 0.03, "RPBE": 0.02}, {"member": "NbSi₂(10-12)", "rev-vdW-DF2": 0.07, "r²SCAN+rVV10": 0.09, "optB88-vdW": 0.09, "RPBE": 0.08}, {"member": "NiSi(010)", "rev-vdW-DF2": 0.15, "r²SCAN+rVV10": 0.21, "optB88-vdW": 0.16, "RPBE": 0.18}, {"member": "NiSi(111)", "note": "SiH2F2* is taken as it lands from the gas, with no full bond from its Si to the slab. A form with one may be much lower, and may be the one in which it lands on another face.", "rev-vdW-DF2": 0.2, "r²SCAN+rVV10": 0.14, "optB88-vdW": 0.27, "RPBE": 0.33}, {"member": "NiSi₂(111)", "note": "SiH2F2* is taken as it lands from the gas, with no full bond from its Si to the slab. A form with one may be much lower, and may be the one in which it lands on another face.", "rev-vdW-DF2": 0.58, "r²SCAN+rVV10": 0.61, "optB88-vdW": 0.61, "RPBE": 0.7}, {"member": "PtSi(011)", "note": "SiH2F2* is taken as it lands from the gas, with no full bond from its Si to the slab. A form with one may be much lower, and may be the one in which it lands on another face.", "rev-vdW-DF2": 0.37, "r²SCAN+rVV10": 0.31, "optB88-vdW": 0.45, "RPBE": 0.34}, {"member": "TaSi₂(10-12)", "rev-vdW-DF2": 0.09, "r²SCAN+rVV10": 0.11, "optB88-vdW": 0.11, "RPBE": 0.11}, {"member": "Ti₅Si₃(0001)", "note": "SiH2F2* has no spin in r²SCAN+rVV10, which would make the slab a stronger magnet. Its energy includes rev-vdW-DF2's change with spin less the clean slab's, of -0.02 eV. SiH2F2* had the program's warning on its electronic state: unconfirmed state. SiHF2* has no spin in r²SCAN+rVV10, which would make the slab a stronger magnet. Its energy includes rev-vdW-DF2's change with spin less the clean slab's, of -0.02 eV. SiHF2* had the program's warning on its electronic state: unconfirmed state. H* has no spin in r²SCAN+rVV10, which would make the slab a stronger magnet. Its energy includes rev-vdW-DF2's change with spin less the clean slab's, of -0.03 eV. H* had the program's warning on its electronic state: changed order, unconfirmed state. The top has no spin in r²SCAN+rVV10, which would make the slab a stronger magnet. Its energy includes rev-vdW-DF2's change with spin less the clean slab's, of -0.02 eV. The top had the program's warning on its electronic state: unconfirmed state.", "rev-vdW-DF2": 0.78, "r²SCAN+rVV10": 0.86, "optB88-vdW": 0.77, "RPBE": 0.88}, {"member": "W(110)", "note": "On PET-MAD the molecule broke as it landed in 40 of 112 tries, so it probably also has a faster way to split than this one.", "rev-vdW-DF2": 0.06, "r²SCAN+rVV10": 0.04, "optB88-vdW": 0.09, "RPBE": 0.14}, {"member": "ZrSi₂(021)", "note": "The reactants are still whole on both sides of this saddle, so it only changes how they're bound. SiH2F2* is taken as it lands from the gas, with no full bond from its Si to the slab. A form with one may be much lower, and may be the one in which it lands on another face.", "rev-vdW-DF2": 0.23, "r²SCAN+rVV10": 0.21, "optB88-vdW": 0.25, "RPBE": 0.28}, {"member": "hexagonal MoSi₂(10-11)", "note": "The saddle's mode hardly changes the reacting Si–H distance, so it's mainly another motion, such as a turn, a slide or an approach to the slab. SiH2F2* is taken as it lands from the gas, with no full bond from its Si to the slab. A form with one may be much lower, and may be the one in which it lands on another face. SiHF2* moves an atom of the slab by 0.97 Å, so it doesn't simply lie on the face as that was cut. SiHF2* has a pose 0.25 eV lower in rev-vdW-DF2 that counts as broken, though its Si–H distance is only 2.18 Å, so its energy depends on where a bond is taken to end.", "rev-vdW-DF2": 0.31, "r²SCAN+rVV10": 0.28, "optB88-vdW": 0.33, "RPBE": 0.46}, {"member": "tetragonal MoSi₂(110)", "note": "On PET-MAD the molecule broke as it landed in 38 of 112 tries, so it probably also has a faster way to split than this one.", "rev-vdW-DF2": 0.05, "r²SCAN+rVV10": 0.13, "optB88-vdW": 0.05, "RPBE": 0.06}, {"member": "tetragonal MoSi₂(112)", "note": "SiH2F2* is taken as it lands from the gas, with no full bond from its Si to the slab. A form with one may be much lower, and may be the one in which it lands on another face. ", "rev-vdW-DF2": 0.4, "r²SCAN+rVV10": 0.32, "optB88-vdW": 0.5, "RPBE": 0.55}, {"member": "tetragonal WSi₂(112)", "note": "SiH2F2* is taken as it lands from the gas, with no full bond from its Si to the slab. A form with one may be much lower, and may be the one in which it lands on another face.", "rev-vdW-DF2": 0.4, "r²SCAN+rVV10": 0.3, "optB88-vdW": 0.51, "RPBE": 0.55}, {"member": "δ-Ni₂Si(100)", "note": "On PET-MAD the molecule broke as it landed in 31 of 112 tries, so it probably also has a faster way to split than this one.", "rev-vdW-DF2": 0.12, "r²SCAN+rVV10": 0.16, "optB88-vdW": 0.11, "RPBE": 0.03}], "agreement": {"margin": 0.05, "all methods but RPBE": {"on_each_member's_sign": {"agree": 20, "disagree": 0, "too_close_to_tell": 9}, "on_each_pair's_order": {"agree": 268, "disagree": 14, "too_close_to_tell": 124}}, "all methods": {"on_each_member's_sign": {"agree": 18, "disagree": 0, "too_close_to_tell": 11}, "on_each_pair's_order": {"agree": 252, "disagree": 26, "too_close_to_tell": 128}}, "r²SCAN+rVV10 against rev-vdW-DF2": {"on_each_member's_sign": {"agree": 20, "disagree": 0, "too_close_to_tell": 9}, "on_each_pair's_order": {"agree": 276, "disagree": 4, "too_close_to_tell": 126}, "mean_difference": 0.00448, "mean_absolute_difference_as_percent_of_the_mean_size": 21.2, "mean_absolute_difference_in_changes_between_members_as_percent_of_their_mean_size": 31.3}, "optB88-vdW against rev-vdW-DF2": {"on_each_member's_sign": {"agree": 22, "disagree": 0, "too_close_to_tell": 7}, "on_each_pair's_order": {"agree": 291, "disagree": 0, "too_close_to_tell": 115}, "mean_difference": 0.0259, "mean_absolute_difference_as_percent_of_the_mean_size": 14.8, "mean_absolute_difference_in_changes_between_members_as_percent_of_their_mean_size": 19.2}, "RPBE against rev-vdW-DF2": {"on_each_member's_sign": {"agree": 20, "disagree": 0, "too_close_to_tell": 9}, "on_each_pair's_order": {"agree": 273, "disagree": 3, "too_close_to_tell": 130}, "mean_difference": 0.0548, "mean_absolute_difference_as_percent_of_the_mean_size": 34.1, "mean_absolute_difference_in_changes_between_members_as_percent_of_their_mean_size": 39.1}}}]}